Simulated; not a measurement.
{"formula": "Ag6Au5Sn", "space_group": "Immm", "property": "electric field gradients and quadrupole couplings", "method": {"name": "r²SCAN", "program": "dft", "known_error": "In our tests on 74 crystals, 83 quadrupole couplings of various elements lay typically 10% from the measured ones, and within 25% four times in five, though small ones can be far off."}, "notes": ["Spin–orbit coupling is left out, which can move the gradients at and beside Au and Sn. In our tests it moved some heavy elements' by next to nothing, and Bi's in Bi₂Se₃ by over half."], "caution": "Some of these results are doubtful; see the notes after them.", "values": {"sites": null}, "structure": {"cell": {"a": 4.067, "b": 8.466, "c": 12.442}, "sites": [["Ag", "4g", 0, 0.2421, 0], ["Ag", "8l", 0, 0.2541, 0.3317], ["Au", "2b", 0, 0.5, 0.5], ["Au", "4i", 0, 0, 0.1671], ["Au", "4j", 0.5, 0, 0.3331], ["Sn", "2c", 0.5, 0.5, 0]], "relaxed_in": "r²SCAN", "starting_structure": "a calculated one from the Alexandria database"}, "ground_state": {"method": "r²SCAN", "program": "dft", "energy_above_hull_meV_per_atom": 26, "magnetic_order": "none"}, "notes_on_the_results": {"notes": ["The gradients are for atoms at rest. Vzz is the tensor's principal value of largest size, in 10²¹ V/m², and η its asymmetry. C_Q is the size of eQVzz/h, for ¹⁹⁷Au, which has spin 3/2 and Q = +547 mb (Stone, IAEA, INDC(NDS)-0833, 2021). A site's number counts its element's sites in the structure's order. None is given as a value, since a gradient at Au didn't settle.", "At Au1, Vzz = +7.44 along b and η = 0.09, so ¹⁹⁷Au has C_Q = 98.4 MHz and its NQR line at 49.3 MHz. A coarser mesh of k-points changes it by 14%.", "At Au2, Vzz = +4.70 along b and η = 0.20, so ¹⁹⁷Au has C_Q = 62.1 MHz and its NQR line at 31.3 MHz. A coarser mesh of k-points changes it by 9%.", "The gradient at Au3 didn't settle, since its Vzz of about +1.33 changes by 0.95 on a coarser mesh of k-points.", "By Löwdin's projections, Au1's d orbitals hold 9.80 electrons, and dxy + dx²−y² − (dxz + dyz)/2 − dz² is −0.01, with z along the axis of Vzz; Au2's d orbitals hold 9.79 electrons, and dxy + dx²−y² − (dxz + dyz)/2 − dz² is −0.01, with z along the axis of Vzz. These counts move charge from anions to cations, so they compare only between sites with like neighbours, and to about 0.03 electron. A positive imbalance makes Vzz more positive, but uneven p orbitals, which aren't counted, often outweigh it.", "Vzz at other sites: Ag1 +1.79, Ag2 +1.79 (with η = 0.81, so of unsure sign), Sn −1.81 (with η = 0.86, so of unsure sign). Vzz at Sn is unsure, since it changes much with the k-points.", "At another element's site that isn't called unsure, a coarser mesh of k-points may change the gradient by up to a quarter, or by 0.04 × 10²¹ V/m² where it is small."]}, "run_times": {"this_property": ["r²SCAN single point with electric field gradients (12 atoms, 864 k-points, 800 eV cutoff): 59 s on 16 vCPUs (AMD EPYC).", "r²SCAN single point with electric field gradients (12 atoms, 384 k-points, 800 eV cutoff): 1.8 min on 4 vCPUs (AMD EPYC).", "r²SCAN single point (12 atoms, 384 k-points): 50 s on 4 vCPUs (AMD EPYC).", "Together these used 26 vCPU-minutes."]}}